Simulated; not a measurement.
{"formula": "CaCeAg2Br8", "space_group": "P2/m", "property": "effective masses", "method": {"name": "r²SCAN+rVV10 without spin–orbit coupling or phonons, as the bare bands' conductivity masses, averaged over each edge's carriers at 300 K", "program": "Our DFT code and BoltzTraP2 26.3.1"}, "notes": ["A carrier's mass is the harmonic mean over directions.", "The distance to the next band is the least at one k-point, among the states within 0.1 eV of the edge.", "A density-of-states mass gives the effective density of states at 300 K, and can lie under the conductivity mass where a band isn't parabolic.", "Values are capped at 50 mₑ. A heavier mass is only rough, and the interpolation's noise can make it far too light.", "Coordinates of k are in the reciprocal axes of the conventional cell.", "The remaining notes are on the crystal's structure and ground state.", "r²SCAN leaves the 4f electron of trivalent Ce at the Fermi level, which can make an insulator a metal. A partly filled 4f shell has several states in r²SCAN, and a calculation can end in one that is up to 0.1 eV per atom above the lowest.", "r²SCAN+rVV10 puts Cu's and Ag's filled d levels too high, so such a compound's gap is typically 1 to 2 eV too narrow, and can close."], "caution": "Some of these results are doubtful; see the notes after them.", "values": {"electron_mass_mₑ": "over 50", "electron_masses_by_direction_mₑ": {"along [101]": "over 50", "at 2° from [10−1]": "over 50", "along b": "over 50"}, "electron_density_of_states_mass_mₑ": 32, "effective_density_of_conduction_states_at_300_K_per_cm3": 4.5e+21, "conduction_bottom_at": "zone-boundary point k = (0.5, 0, 0)", "distance_to_the_next_conduction_band_eV": 0.07, "hole_mass_mₑ": 2.2, "hole_masses_by_direction_mₑ": {"along b": 0.82, "at 16° from [101]": 7.9, "at 13° from [10−1]": 43}, "hole_density_of_states_mass_mₑ": 5.1, "effective_density_of_valence_states_at_300_K_per_cm3": 2.9e+20, "valence_top_at": "zone-boundary point k = (0, 0, 0.5)", "distance_to_the_next_valence_band_eV": 0.19}, "structure": {"cell": {"a": 6.441, "b": 8.4, "c": 6.803, "beta": 92.86}, "sites": [["Ag", "2i", 0, 0.2418, 0], ["Ca", "1g", 0.5, 0, 0.5], ["Ce", "1h", 0.5, 0.5, 0.5], ["Br", "2m", 0.2431, 0, 0.1546], ["Br", "2n", 0.239, 0.5, 0.1598], ["Br", "4o", 0.2565, 0.2589, 0.6569]], "relaxed_in": "r²SCAN+rVV10", "starting_structure": "a calculated one from the Alexandria database"}, "ground_state": {"method": "r²SCAN+rVV10", "program": "our DFT code", "energy_above_hull_meV_per_atom": 37, "magnetic_order": "none"}, "repeats": [{"of": "a calculation of effective masses", "report": ["Carrier masses, on the structure that our DFT code relaxed, by BoltzTraP2 on VASP's bands in r²SCAN+rVV10 without spin–orbit coupling, whose gap is 0.30 eV. They are averaged over the carriers in all of a band edge's valleys at 300 K, with one relaxation time. Below, k is in the reciprocal axes of the conventional cell. The figures below are only a guide, and don't count as a repeat, whether they agree or not.", "Electrons, whose edge lies at the zone-boundary point k = (0.5, 0, 0): 3.49 mₑ at 8° from the normal to the ab plane, 4.73 at 8° from a and 5.44 along b, with a harmonic mean of 4.40. Their band comes within 0.02 eV of that edge at the zone-boundary point k = (0, 0, 0.5), where the gap counts as direct. Their density-of-states mass, with all bands and valleys, is 12.3 mₑ. At the edge's own wavevector, the next band lies 0.15 eV higher. Among the states within 0.1 eV of the edge, that vertical distance falls to about 0.07 eV.", "Holes, whose edge lies at the zone-boundary point k = (0, 0, 0.5): 0.84 mₑ along b, 7.70 at 15° from [101] and 20.9 at 12° from [10−1], with a harmonic mean of 2.18. Their density-of-states mass, with all bands and valleys, is 5.09 mₑ. At the edge's own wavevector, the next band lies 0.49 eV lower. Among the states within 0.1 eV of the edge, that vertical distance falls to about 0.19 eV.", "Each run chooses its own uniform k-mesh, which here has 144 points, so part of any difference from another run may be the mesh's.", "VASP's mean masses are 4.40 mₑ for electrons and 2.18 for holes. These masses aren't settled, since they fail this tool's usual checks: the interpolation misses further levels near the edges by about 11 meV; an interpolated band edge lies 40 meV from the calculated one; the electrons' interpolated slopes are too far from the calculated ones."], "run_times": {"this_calculation": ["BoltzTraP2, band interpolation and Boltzmann transport (12 atoms, 9 bands, 823 irreducible k-points): 40 s on 4 vCPUs (AMD EPYC)."]}}], "notes_on_the_results": {"notes": ["The conduction band comes within 0.02 eV of its bottom at the zone-boundary point k = (0, 0, 0.5) too.", "Electrons, whose edge lies at the zone-boundary point k = (0.5, 0, 0): 260 mₑ along [101], 890 at 2° from [10−1] and 910 along b, with a harmonic mean of 500. Their band comes within 0.02 eV of that edge at the zone-boundary point k = (0, 0, 0.5), where the gap counts as direct. Their density-of-states mass, with all bands and valleys, is 31.6 mₑ. At the edge's own wavevector, the next band lies 0.14 eV higher. Among the states within 0.1 eV of the edge, that vertical distance falls to about 0.07 eV.", "The gap of these bands, 0.31 eV, is well under HSE06's with spin–orbit coupling, 1.04, so their edges may be other states than the real ones, or have other shapes.", "The conduction band may be cerium's 4f, which r²SCAN misplaces.", "The remaining notes are on the crystal's structure and ground state.", "Its Ce comes out tetravalent, with no moment, which is doubtful in a compound without N, O, F or Cl: in our tests Ce was trivalent in all 30 such compounds that had a gap and a measured structure, though most of their formulas ask for that. So the real crystal, if it exists, may have moments on Ce, and then a narrower gap or none, whatever the method's usual error."], "on_the_method": {"known_error": "We have no test on bands as narrow as its electrons', whose masses depend strongly on the functional, and whose real carriers often hop as small polarons."}}, "run_times": {"this_property": ["Our DFT code, r²SCAN+rVV10 single point with band energies, 5 runs (12 atoms, 72 k-points): from 15 s (bands at 52 k-points) to 39 s (bands at 320 k-points) on 16 vCPUs, summing to 1.8 min.", "Our DFT code, r²SCAN+rVV10 single point with band energies (12 atoms, 72 k-points, bands at 1 k-point): 40 s on 4 vCPUs (Intel Xeon).", "BoltzTraP2, band interpolation and Boltzmann transport (12 atoms, 9 bands, 558 irreducible k-points): 7 s on 4 vCPUs (AMD EPYC).", "Together these used 32 vCPU-minutes."]}}